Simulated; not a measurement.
{"formula": "NiF2", "space_group": "P4_2/mnm", "property": "sound speeds, the Debye temperature, and rough estimates of the thermal conductivity", "method": {"name": "Christoffel's equation for sound, starting from the crystal as relaxed in MS2", "program": "VASP 6.6.1", "in_general": "The elastic constants, from strained cells in the ground state's own method, give the speeds and the Debye temperature. Cahill's model gives the conductivity of a glass, and Slack's formula a rough one for the crystal, with no scattering calculated and the anharmonicity guessed from Poisson's ratio. In our test on 51 measured crystals, with r²SCAN's elastic constants, Slack's was typically off by a factor of 2.6, either way. The ground state's own program gives the stresses. Our own scripts fit the elastic constants to them, and apply the published formulas."}, "structure": {"cell": {"a": 4.659, "c": 3.066}, "sites": [["Ni", "2a", 0, 0, 0], ["F", "4f", 0.3031, 0.3031, 0]], "relaxed_in": "MS2", "starting_structure": "a measured one from the Crystallography Open Database"}, "values": {"longitudinal_sound_speed_of_a_polycrystal_in_km/s": null, "shear_sound_speed_of_a_polycrystal_in_km/s": null, "Debye_mean_of_the_sound_speeds_in_km/s": null, "highest_sound_speed_in_any_direction_in_km/s": null, "lowest_sound_speed_in_any_direction_in_km/s": null, "acoustic_impedance_of_a_polycrystal_in_MRayl": null, "Debye_temperature_from_the_elastic_constants_in_K": null, "least_lattice_thermal_conductivity_at_300_K_by_Cahill's_model_in_W/(m_K)": null, "lattice_thermal_conductivity_at_300_K_by_Slack's_formula_in_W/(m_K)": null}, "notes_on_the_results": {"notes": ["Sound, from the elastic constants by VASP's MS2: not settled. A strained cell lies 0.4 meV per atom higher than it would if its stress were linear in the strain, so the stresses give no reliable elastic constants. That can happen where a strain lets an open shell's orbitals or spins settle into another state, or where the crystal is near an instability."]}, "run_times": {"this_calculation": ["The learned potential PET-OMat, finite-difference Hessian to precondition DFT's relaxation, 5 runs (6 atoms): 13 s each on 4 vCPUs (AMD EPYC), summing to 65 s.", "VASP, MS2 relaxation in a fixed cell for the elastic constants, 5 runs (6 atoms, 300 k-points, spin-polarised): from 2.5 min (2 steps) to 11 min (6 steps) on 16 vCPUs, summing to 33 min.", "Together these used 8.8 vCPU-hours."]}}